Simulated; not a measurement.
{"property": "adsorption energy", "adsorbate": "HCl", "adsorbate_name": "hydrogen chloride", "adsorbate_formula": "HCl", "surface": "bare Ag(111)", "series": ["Adsorption of the hydrides of Si, P, S and Cl on bare Ag(111), changing the element", "Adsorption of the hydrogen halides on bare Ag(111), changing the halogen", "Adsorption of HCl on the close-packed faces of bare metals, changing the metal"], "definition": "The energy of the slab with one adsorbate, less those of the relaxed clean slab and the free adsorbate, so that a negative one means binding. It has no zero-point, thermal or spin–orbit term.", "method": "Plane-wave PAW DFT, with a dipole correction and Gaussian smearing of 0.2 eV, extrapolated to none. r²SCAN+rVV10 relaxed the slabs at a cutoff of 570 eV with a shifted 2×2 mesh, and their energies are single points with a shifted 4×4 mesh. rev-vdW-DF2 and vdW-DF2 each relaxed the lowest structure and its references again, with no search of its own (so a looser form may be lower in it) and with the slab scaled to its own lattice, at 510 eV (570 for vdW-DF2). The free adsorbate is in a box, at Γ with 0.01 eV of smearing. The DFT code's cutoffs are the middle of a smooth edge, and its single points have its search for lower electronic states. The slab's runs have no spin.", "slab": "The slab was cut from the bulk crystal, with 4 atomic layers. The lowest 2 are held at the bulk's places. Its cell has 64 Ag, and one adsorbate on one side, which is 0.87 per nm².", "search": "The learned potential PET-MAD with D3 and another learned potential proposed poses from 208 starts and 24 further moves. DFT took a few steps in 10 trials, and went on to relax 4. The search was for the whole molecule, and didn't look for its reactions, whose products may lie much lower. Starts were put in contact, so a barrier may lie between the gas and a structure here.", "known_errors": "Against 16 measured energies of NH₃ and small organic molecules on Cu, Ag, Au and Pt, r²SCAN+rVV10 failed our check. It missed them by 0.22 eV on average (31% of their mean), always binding too strongly, and changes between like cases by 0.22 eV (42%). The other methods' errors in the energies were 11% in rev-vdW-DF2, 34% in vdW-DF2 and 55% in RPBE (4 cases). None of those adsorbates had Cl. Against the RPA on its own structures, on Cu, Ru, Mo and TiN, r²SCAN+rVV10 bound molecules more strongly by 0.42 eV on average (44%, in 38 cases), and atoms and radicals by 0.45 eV (12%, in 17). rev-vdW-DF2 did so by 21% and 13%. In 70 random cases, two searches that were at least as thorough as this one differed by over 0.05 eV in five (by up to 1.2 eV, or about 50%), and in a sixth only one of them found a minimum with the molecule whole. So a lower structure is missed in a few per cent or more. In 25 cases, 1.3 to 2 times the area moved the energy by 0.02 eV on average (1%), and 0.19 at most. On ten metallic faces two more held layers moved CO's and O's energies by 0.06 eV on average (2%), and by 0.13 at most.", "adsorption_energy_eV": {"r²SCAN+rVV10": -0.24, "rev-vdW-DF2": -0.18, "vdW-DF2": -0.16}, "agreement": "The 3 functionals agree on the sign. They span 0.08 eV, or 33% of r²SCAN+rVV10's value.", "in_r²SCAN+rVV10": {"geometry": {"about": "A bond here is a distance within 0.4 Å of the sum of two covalent radii, or 0.3 Å with H.", "binding": "No atom of it is within bonding distance of the surface, and it has no ordinary hydrogen bond.", "pair_that_comes_nearest_to_a_bond_ang": {"adsorbate Cl to surface Ag": 3.2}, "height_of_its_lowest_Cl_over_the_outermost_Ag_ang": 3.12, "its_most_changed_bonds_free_and_adsorbed_ang": {"Cl–H": [[1.278, 1.296]]}, "largest_move_in_the_slab_but_for_H_ang": {"Ag": 0.02}, "shortest_distance_to_its_periodic_images_ang": 10.67}, "parts_of_the_energy_eV": {"straining_the_slab": 0.0, "straining_the_adsorbate": 0.01, "joining_the_two_in_those_shapes": -0.25}, "rVV10's_term_within_the_whole_eV": -0.14, "bader_charges_e": {"net_on_the_adsorbate's_atoms": -0.04}, "dipole_of_the_free_adsorbate_debye": 1.12, "work_function_clean_and_covered_eV": [4.51, 4.59], "d_band_centre_of_the_clean_site_from_the_fermi_level_eV": {"Ag": -4.39}, "vibrations": {"about": "Harmonic and unscaled. The slab is fixed. Modes against the surface are rough, and those under 100 cm⁻¹ aren't listed.", "free_per_cm": [2974], "adsorbed_per_cm": [2694, 181], "change_of_zero_point_energy_on_adsorption_eV": 0.01}, "structure": {"about": "In Å, from the slab's nearest atom, with z along the outward normal.", "cell_ang": [[11.53, 0.0, 0.0], [-5.765, 9.985, 0.0], [0.0, 0.0, 24.0]], "adsorbate": ["Cl -1.42 -1.74 3.13", "H -1.38 -0.73 2.32"], "nearest_atoms_of_the_slab": ["Ag 0.00 0.00 0.00", "Ag -2.88 0.00 0.00", "Ag -1.44 -2.52 0.02", "Ag -1.44 2.48 0.02", "Ag 1.44 -2.51 0.01", "Ag -4.33 -2.51 0.01", "Ag 0.00 -5.01 0.01", "Ag -2.89 -5.01 0.01", "Ag 1.44 2.49 0.02", "Ag 2.88 -0.01 0.01"]}}, "as_the_other_functionals_relaxed_it": {"rev-vdW-DF2": {"lattice_longer_by_percent": 0.8, "distance_from_its_H_to_Ag_ang": 2.75}, "vdW-DF2": {"lattice_longer_by_percent": 6.2, "distance_from_its_H_to_Ag_ang": 2.67}}, "orbital_levels_from_the_vacuum_eV": {"about": "An empty level within 1.2 eV of the vacuum is left out.", "r²SCAN+rVV10": {"free_adsorbate": {"highest_filled": -8.34}}}, "runs_below": "They are those on the slab with its adsorbate, and any that ran out of memory. The references' had like inputs, and are left out with their warnings. The first steps were stopped after six on purpose, which the DFT code can call a failure.", "run_times": ["relaxations with a learned potential, and not DFT (66 atoms): 9 s on one shared H100.", "search for poses with the learned potential PET-MAD-S 1.6.0 and D3 (66 atoms): 800 s on 16 vCPUs (AMD EPYC).", "r²SCAN+rVV10 first steps from several poses in the DFT code, 3 runs (66 atoms): 522 to 1,164 s each on 8 vCPUs (AMD EPYC, Intel Xeon).", "r²SCAN+rVV10 relaxation, 3 runs (66 atoms): 91 to 127 s each on 8 vCPUs (AMD EPYC).", "r²SCAN+rVV10 forces at displaced structures, for vibrations, in the DFT code (66 atoms): 906 s on 8 vCPUs (AMD EPYC).", "r²SCAN+rVV10 single point, 4 runs (66 atoms): 169 to 361 s each on 16 vCPUs (AMD EPYC).", "rev-vdW-DF2 relaxation (66 atoms): 297 s on 8 vCPUs (AMD EPYC).", "rev-vdW-DF2 single point (66 atoms): 77 s on 16 vCPUs (AMD EPYC).", "vdW-DF2 relaxation (66 atoms): 333 s on 8 vCPUs (AMD EPYC).", "vdW-DF2 single point (66 atoms): 90 s on 16 vCPUs (AMD EPYC)."]}